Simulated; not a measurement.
{"property": "how strain changes a hop's barrier", "host": "bcc Nb", "formula": "Nb", "defect": "an interstitial F", "symbol": "F_i", "method": "Plane-wave PAW DFT, in a supercell of 128 sites with 4×4×4 k-points, Methfessel–Paxton smearing of 0.2 eV and the defect's own symmetry, at 0 K and without vibrations, dispersion or spin–orbit coupling. The starts are the lowest form and the highest saddle of the lowest path for long-range travel that a search with elastic bands had found in r²SCAN, without strain and with an older build. PBEsol relaxed the atoms to 0.005 eV/Å without strain, and to 0.01 at each strain of the series. The saddle, to twice those forces, came from a minimum-mode search on 2×2×2 k-points that tested its curvature and order once but not its ends, and was mostly followed by relaxations across that mode and our own Newton steps along it. r²SCAN and RPBE each moved the atoms again, without strain. Each method has its own lattice and elastic constants, and its cutoff's middle is 510 eV in PBEsol, 570 eV in r²SCAN and 510 eV in RPBE. Each relaxed cell was searched for lower electronic states of that symmetry. A strained one starts from the unstrained structure and magnetic order, so another form may come lower under strain. Dipoles come from the stress less the perfect supercell's, averaged over the defect's own symmetry.", "known_error": "This kind missed its check against measurements. The main methods missed five measured migration volumes, all small and four of them in metals, by 93% of their mean size on average, and one in its sign. PBEsol came within 15% on average of ten activation volumes of diffusion in Cu, Ag, Au and Al, but those are mostly the vacancy's formation. Five interstitials' anisotropies at rest in bcc metals came within 4% on average, though four were measured only as one range. No compound or saddle's anisotropy was checked. The k-mesh suits the barrier and the migration volume, in which its error mostly cancels, but is coarse for each state's own relaxation volume and dipole. ", "definitions": "Strain and stress are positive in tension. The conventional cell's a lies along x and its b in the plane of x and y, and tensors are listed as xx, yy, zz, yz, xz and xy. The elastic dipole is minus the formation energy's slope in the strain, with the atoms' chemical potentials fixed. The relaxation volume is that energy's slope in the pressure, where 1 Å³ is 6.24 meV/GPa. It's the crystal's change of volume at a fixed number of sites. An atom's listed neighbours are only its nearest, and may leave out bonds that are over about a tenth longer. The barrier is the saddle's energy over the lowest form's, which needn't lie beside it, and leaves out the defect's formation. The migration dipole is the saddle's less the mean over the lowest form's orientations, and a positive migration volume means that pressure raises the barrier. Under biaxial strain the crystal is a film on the named plane with a free face, and under uniaxial stress a bar along the named direction with free sides, both by linear elasticity. Slopes are for the printed orientation under each equivalent plane or direction. The series takes at each sign the one that lowers the energy most, as if the defect could turn, and does so for the form and the saddle separately, so it gives the easiest copy of this hop, which needn't be enough for long-range travel. The barrier's slopes hold only while a strain splits the lowest form's orientations by less than kT.", "notes": ["PBEsol's C44 for niobium is about half the measured one.", "The test that the saddle is of first order didn't settle."], "host_crystal": {"space_group": "Im-3m", "a_b_c_Å": {"PBEsol": [3.271, 3.271, 3.271], "r²SCAN": [3.303, 3.303, 3.303], "RPBE": [3.329, 3.329, 3.329]}, "volume_per_atom_Å3": {"PBEsol": 17.51, "r²SCAN": 18.02, "RPBE": 18.44}, "bulk_modulus_GPa": {"PBEsol": 182, "r²SCAN": 175, "RPBE": 163}, "elastic_constants_in_PBEsol_GPa": {"C11": 265, "C12": 141, "C44": 15}}, "lowest_form": {"structure_in_PBEsol": {"point_group_within_0.04_Å": "4/mmm", "in_words": "One F lies between the sites, with 2 Nb at 2.08 Å and 4 Nb at 2.36 Å. The host's other largest moves are Nb by 0.44 Å and Nb by 0.44 Å.", "nearest_atoms_Å": ["F 0.00 0.00 0.00", "Nb 0.00 2.08 0.00", "Nb 0.00 -2.08 0.00", "Nb 1.67 0.00 1.67", "Nb -1.67 0.00 1.67", "Nb -1.67 0.00 -1.67", "Nb 1.67 0.00 -1.67"]}, "Bader_charges_and_volumes_in_PBEsol": "F -0.86 e and 8.2 Å³", "elastic_dipole_eV": {"PBEsol": [10.1, 17.0, 10.1, 0.0, 0.0, 0.0], "r²SCAN": [9.9, 15.8, 9.9, 0.0, 0.0, 0.0], "RPBE": [10.4, 15.7, 10.4, 0.0, 0.0, 0.0]}, "relaxation_volume_Å3": {"PBEsol": 10.9, "r²SCAN": 10.9, "RPBE": 12.0}}, "saddle": {"structure_in_PBEsol": {"point_group_within_0.04_Å": "-42m", "in_words": "One F lies between the sites, with 4 Nb at 2.10 Å.", "nearest_atoms_Å": ["F 0.00 0.00 0.00", "Nb 1.89 0.00 0.92", "Nb -1.89 0.00 0.92", "Nb 0.00 1.89 -0.92", "Nb 0.00 -1.89 -0.92"]}, "Bader_charges_and_volumes_in_PBEsol": "F -0.85 e and 8.3 Å³", "elastic_dipole_eV": {"PBEsol": [15.0, 15.0, 12.8, 0.0, 0.0, 0.0], "r²SCAN": [15.3, 15.3, 12.3, 0.0, 0.0, 0.0], "RPBE": [14.9, 14.9, 12.4, 0.0, 0.0, 0.0]}, "relaxation_volume_Å3": {"PBEsol": 12.6, "r²SCAN": 13.1, "RPBE": 13.8}}, "hop": {"largest_moves_between_its_ends": "F by (0.0, 0.0, 1.6) Å", "barrier_eV": {"PBEsol": 0.5, "r²SCAN": 0.56, "RPBE": 0.45}, "migration_dipole_eV": {"PBEsol": [2.7, 2.7, 0.4, 0.0, 0.0, 0.0], "r²SCAN": [3.4, 3.4, 0.4, 0.0, 0.0, 0.0], "RPBE": [2.7, 2.7, 0.3, 0.0, 0.0, 0.0]}, "migration_volume_Å3": {"PBEsol": 1.7, "r²SCAN": 2.2, "RPBE": 1.9}, "slopes_of_the_barrier": {"meV_per_%_of_biaxial_strain": {"(1 1 0), (1 -1 0)": {"PBEsol": 10, "r²SCAN": 15, "RPBE": 10}, "(1 0 -1), (1 0 1), (0 1 -1), (0 1 1)": {"PBEsol": -19, "r²SCAN": -24, "RPBE": -20}}, "meV_per_%_of_strain_under_uniaxial_stress": {"[1 0 0], [0 1 0]": {"PBEsol": -16, "r²SCAN": -21, "RPBE": -17}, "[0 0 1]": {"PBEsol": 14, "r²SCAN": 20, "RPBE": 17}}}, "classical_rates_with_an_assumed_prefactor_of_1e13_per_s": {"at_400_°C": {"log10_of_hops_per_s": {"PBEsol": 9.3, "r²SCAN": 8.8, "RPBE": 9.6}, "factor_at_1_GPa_of_pressure": {"PBEsol": 0.83, "r²SCAN": 0.79, "RPBE": 0.82}, "range_of_the_methods_in_decades": 0.8}}}, "agreement_of_the_methods": "Each of the defect's volumes and slopes has 3 methods. Of the 7 that aren't close to zero, they agree on every sign, and their range is a median 24% of the largest size.", "series_in_PBEsol": {"hydrostatic_pressure": {"volume_change_%": [-1.5, 0.0, 1.5], "pressure_GPa": [2.82, 0.0, -2.65], "lowest_form": {"mean_distance_from_F_to_its_2_nearest_Nb_Å": [2.067, 2.076, 2.085]}, "saddle": {"mean_distance_from_F_to_its_4_nearest_Nb_Å": [2.091, 2.102, 2.114]}, "barrier_eV": [0.526, 0.498, 0.469]}, "biaxial_strain_on_(1 1 0)_unless_another_is_named": {"strain_%": [-2.0, -1.0, 0.0, 1.0, 2.0], "stress_GPa": [-2.98, -1.47, 0.0, 1.09, 1.8], "volume_change_per_unit_strain": 0.49, "lowest_form": {"plane": ["(1 1 0)", "(1 1 0)", null, "(1 0 -1)", "(1 0 -1)"], "mean_distance_from_F_to_its_2_nearest_Nb_Å": [2.077, 2.077, 2.076, 2.088, 2.099]}, "saddle": {"plane": ["(1 1 0)", "(1 1 0)", null, "(1 0 -1)", "(1 0 -1)"], "mean_distance_from_F_to_its_4_nearest_Nb_Å": [2.1, 2.102, 2.102, 2.108, 2.113]}, "barrier_eV": [0.533, 0.516, 0.498, 0.537, 0.562]}, "uniaxial_stress_along_[1 0 0]_unless_another_is_named": {"strain_%": [-1.0, 0.0, 1.0], "stress_GPa": [-1.64, 0.0, 1.69], "volume_change_per_unit_strain": 0.3, "lowest_form": {"direction": ["[1 0 0]", null, "[0 1 0]"], "mean_distance_from_F_to_its_2_nearest_Nb_Å": [2.079, 2.076, 2.087]}, "saddle": {"direction": ["[0 0 1]", null, "[1 0 0]"], "mean_distance_from_F_to_its_4_nearest_Nb_Å": [2.104, 2.102, 2.107]}, "barrier_eV": [0.513, 0.498, 0.545]}}, "run_times": ["PBEsol relaxation and search for lower states of the perfect supercell, in the DFT code (128 atoms): 80 s on 32 vCPUs (Intel Xeon).", "PBEsol relaxation and search for lower states, in the DFT code (129 atoms): 559 s on 32 vCPUs (AMD EPYC 9755).", "PBEsol relaxations and searches for lower states under strain of the perfect supercell, in the DFT code, 6 runs (128 atoms): 226 to 1,655 s each on 32 vCPUs (Intel Xeon).", "PBEsol relaxations and searches for lower states under strain, in the DFT code, 3 runs (129 atoms): 861 to 1,909 s each on 32 vCPUs (Intel Xeon).", "PBEsol saddle search, in the DFT code (129 atoms): 2,036 s on 32 vCPUs (Intel Xeon).", "PBEsol saddle search and search for lower states, in the DFT code (129 atoms): 1,476 s on 32 vCPUs (Intel Xeon).", "PBEsol saddle searches and searches for lower states under strain, in the DFT code, 3 runs (129 atoms): 1,008 to 4,320 s each on 32 vCPUs (AMD EPYC, AMD EPYC 9755, Intel Xeon).", "PBEsol saddle searches and searches for lower states under strain, in the DFT code, in which at least one calculation stopped for want of memory (129 atoms): 3,349 s on 32 vCPUs (AMD EPYC 9755).", "r²SCAN relaxation and search for lower states of the perfect supercell, in the DFT code (128 atoms): 117 s on 32 vCPUs (AMD EPYC).", "r²SCAN relaxation and search for lower states, in the DFT code (129 atoms): 1,529 s on 32 vCPUs (Intel Xeon).", "r²SCAN saddle search and search for lower states, in the DFT code (129 atoms): 1,227 s on 32 vCPUs (Intel Xeon).", "RPBE relaxation and search for lower states of the perfect supercell, in the DFT code (128 atoms): 92 s on 32 vCPUs (Intel Xeon).", "RPBE relaxation and search for lower states, in the DFT code (129 atoms): 341 s on 32 vCPUs (AMD EPYC).", "RPBE saddle search and search for lower states, in the DFT code (129 atoms): 454 s on 32 vCPUs (AMD EPYC)."]}